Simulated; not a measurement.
{"formula": "Cs2LiGdI6", "space_group": "Fm-3m", "property": "magnetocrystalline anisotropy and orbital moments", "method": {"name": "r²SCAN with spin–orbit coupling, by second variation with a local stand-in for r²SCAN's exchange–correlation kernel in the spins' response", "program": "dft", "known_error": "We haven't tested its orbital moments against measurements."}, "notes": ["These values belong to the calculated collinear order, which may well not be the real one, and another order would have others.", "The crystal and its order are cubic, so to second order in the coupling no direction is favoured. The fourth-order constant that is left isn't calculated.", "Orbital moments are means over a site's atoms, within atomic spheres, in second variation, and positive where parallel to the atom's spin.", "The finest k-mesh has 27 points, with 227 empty bands and a smearing of 0.05 eV.", "The remaining notes are on the crystal's structure and ground state.", "The gap of a halide in r²SCAN+rVV10 is typically 25 to 35% too narrow, by our tests.", "With spin–orbit coupling a gap in r²SCAN+rVV10 is usually too narrow, so it needn't be nearer the real one than the gap without.", "r²SCAN+rVV10 can choose the wrong magnetic order, or give one to a crystal that really has none."], "caution": "The crystal's structure or ground state is in some doubt; see the notes after the results.", "values": {"anisotropy_constant_MJ_per_m3": null, "spin_magnetisation_T": 0.19, "orbital_moments_μB": {"spins along a": {"Gd": 0.024}}}, "structure": {"cell": {"a": 11.901}, "sites": [["Cs", "8c", 0.25, 0.25, 0.25], ["Li", "4a", 0, 0, 0], ["Gd", "4b", 0.5, 0.5, 0.5], ["I", "24e", 0.2463, 0, 0]], "relaxed_in": "r²SCAN+rVV10", "starting_structure": "a calculated one from the Open Quantum Materials Database"}, "ground_state": {"method": "r²SCAN+rVV10", "program": "dft", "energy_above_hull_meV_per_atom": 1, "magnetic_order": "ferromagnetic", "kind_of_order_is_decided_in_this_method": false}, "notes_on_the_results": {"notes": ["Spin–orbit coupling is added to the collinear state by second variation. In r²SCAN the spin moments within atomic spheres are Gd 7.00 μB. Without spin–orbit coupling, and on a rough k-mesh, the gap is about 2.5 eV.", "The remaining notes are on the crystal's structure and ground state.", "The magnetic order is undecided, since the lowest states are too close to rank with confidence. The spins lie 8.4 Å or more apart and hardly couple, so they would be paramagnetic at all but the lowest temperatures."]}, "run_times": {"this_property": ["r²SCAN single point with force-theorem magnetic anisotropy (10 atoms, 3×3×3 k-mesh, spin-polarised): 72 s on 4 vCPUs (Intel Xeon)."]}}